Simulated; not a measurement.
{"formula": "ZnGeP2", "space_group": "I-42d", "property": "point defect", "of": {"defect": "P on Ge's site"}, "method": {"name": "r²SCAN supercell at one k-point, searched from several starting structures in PBEsol, corrected for its size, and set against HSE06's band edges", "program": "VASP 6.6.1, with our DFT code for the band edges and the permittivity, and pydefect 0.10.1 for the correction", "known_error": "This sort of defect wasn't checked systematically, but donors' levels deeper than 0.1 eV were 0.4 eV from measured ones on average, and anion vacancies' 0.6 eV; formation energies were 0.5 eV off for Schottky and Frenkel pairs, nearly all in halides, and a like calculation of neutral oxygen vacancies was 0.8 eV off."}, "notes": ["Charges from +1 to −1 were calculated, in a supercell of 48 atoms whose images lie 10.1 Å apart. There, at one mean-value k-point, away from Γ, VASP relaxed nine defect structures with PBEsol, and then, with r²SCAN, the best at each charge that the defect held. A relaxation stops, often at its first step in the second functional, once it is predicted to gain under 4 meV more in the first or 8 meV in the second, and that gain is counted. One that runs out of steps may have up to 50 meV left. The size correction (after Kumagai and Oba) uses a static permittivity of 12.1 to 12.4 by axis.", "The remaining notes are on the crystal's structure and ground state.", "The gap in r²SCAN is typically 20 to 30% too narrow, by our tests."], "caution": "Some of these results are doubtful; see the notes after them.", "values": {"host_band_gap_eV": 1.89, "stable_charges": [1, 0, -1], "transition_levels": [{"charges": "+1/0", "above_valence_band_eV": 1.5, "below_conduction_band_eV": 0.39}, {"charges": "0/-1", "above_valence_band_eV": 1.69, "below_conduction_band_eV": 0.2}], "formation_energy_with_fermi_level_at_valence_band_top_eV": {"+1": -0.09, "0": 1.4, "-1": 3.09}, "formation_energy_with_fermi_level_in_mid_gap_eV": 0.85, "growth_for_these_energies": {"favours_the_defect": "most", "chemical_potentials_from_elements_at_0_K_eV": {"P": 0.0, "Ge": -0.17}, "in_equilibrium_with": ["elemental P", "solid ZnP₂ from the Materials Project"]}, "opposite_growth": {"chemical_potentials_from_elements_at_0_K_eV": {"P": -0.52, "Ge": 0.0}, "in_equilibrium_with": ["elemental Ge", "solid Zn₃P₂ from the Materials Project"], "adds_to_formation_energy_eV": 0.69}, "unpaired_electrons": {"+1": 0, "0": 1, "-1": 0}, "capture_of_a_carrier": {"charge_before": 0, "captures": "hole", "zero_phonon_line_eV": 1.49, "relaxation_energy_eV": 0.32, "mean_phonon_energy_meV": 32, "huang_rhys_factor": 10.2, "classical_barrier_to_nonradiative_capture_eV": 1.07, "emission_peak_if_radiative_eV": 1.17, "emission_width_at_300_K_eV": 0.32}}, "structure": {"cell": {"a": 5.447, "c": 10.73}, "sites": [["Zn", "4a", 0, 0, 0], ["Ge", "4b", 0, 0, 0.5], ["P", "8d", 0.2542, 0.25, 0.125]], "relaxed_in": "r²SCAN", "starting_structure": "a measured one from the Crystallography Open Database"}, "ground_state": {"method": "r²SCAN", "program": "our DFT code", "energy_above_hull_meV_per_atom": 0, "magnetic_order": "none"}, "notes_on_the_results": {"notes": ["Aligned by the mean electrostatic potential, HSE06's valence-band top lies 0.29 eV below r²SCAN's, and its conduction-band bottom 0.16 eV above r²SCAN's, whose gap is 1.45 eV with the supercell's settings. Unless it is said below, a deep level stays put while those edges move, so its depth changes by that edge's shift.", "At a charge of +1, it has 4 P at 2.23 Å, where Ge had 4 P at 2.33 Å. At a charge of 0, with one unpaired electron and 56% of the atoms' spin on two P, it has 4 P at 2.23 to 2.43 Å, where Ge had 4 P at 2.33 Å. At a charge of −1, it has 4 P at 2.25 to 2.37 Å, where Ge had 4 P at 2.33 Å.", "At a charge of 0 the defect can capture a hole from the valence-band top, which frees 1.49 eV. The atoms then move, by 2.2 amu^½ Å in mass-weighted distance, and give 0.32 eV to phonons, so the emission peaks at 1.17 eV. Of that relaxation, 0.03 eV is the correction for the cell's size, mostly for the ions' polarisation beyond it. The motion and its forces are only those within the cell. By the forces that set off that motion, the phonons' mean energy is 32 meV, and so the Huang–Rhys factor is 10. That makes the band 0.24 eV wide at half its height in the cold, and 0.32 eV at 300 K. The two states' parabolas cross 1.1 eV up, which is the classical barrier to capture without light. Any error in HSE06's gap passes into these energies. Stiff modes rule the phonons' mean energy, so the Huang–Rhys factor is a lower bound. In our tests in GaN, this method's emission peaks were 0.15 to 0.9 eV too low.", "With the Fermi level less than 0.09 eV above the valence-band top its energy is below zero, so it would form until it had pushed the Fermi level back.", "The charge 0 is stable by only 0.10 eV, which is within this method's error, so it may not be stable at all. Only the nearest neighbours are listed, so longer bonds may be left out.", "The remaining notes are on the crystal's structure and ground state.", "Learned potentials relaxed some other structures of this formula and put them higher, and DFT didn't calculate them, so one may still be lower."]}, "run_times": {"this_property": ["Our DFT code, r²SCAN single point (8 atoms, 75 k-points): 3 s on 4 vCPUs (AMD EPYC).", "Our DFT code, HSE06 single point with band energies (8 atoms, 5×5×5 k-mesh, bands at 3 k-points): 34 s on 16 vCPUs (AMD EPYC).", "Our DFT code, r²SCAN single point with band energies (8 atoms, 147 k-points, bands at 4 k-points): 4 s on 4 vCPUs (AMD EPYC).", "Our DFT code, r²SCAN DFPT Γ-point phonons, permittivity and Born charges with their ground state (8 atoms, 5×5×5 k-mesh, 6×6×6 k-mesh for the field's response in a reduced basis): 2.2 min on 16 vCPUs (Intel Xeon).", "pydefect, finite-size charge corrections, 10 runs: 2 to 3 s each on 4 vCPUs, summing to 21 s.", "Its runs, timed or not, include those on the perfect crystal, and any on an element, but not those behind its hull of competing phases."]}}